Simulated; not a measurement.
{"formula": "VNi3", "space_group": "I4/mmm", "property": "orbital make-up of the electronic states", "method": {"name": "r²SCAN, with Löwdin's projections of the states", "program": "our DFT code", "known_error": "In our tests on 61 crystals, our DFT code and VASP agreed within 0.05 eV on a centre and 1 point on a share nine times in ten, but another choice of orbitals often changes a share by 10 to 60% of itself, and typically moves a centre by 0.1 eV, or by 0.3 for an early metal's d and 0.7 for a metal's p."}, "notes": ["Our DFT code projects the states on free atoms' orbitals, made orthogonal by Löwdin's method, and our own script averages over energy, so counts and shares are approximate.", "A shell's centre is the mean energy of the middle 80% of its filled states, over all its element's atoms, and its marks are the means around their 10% and 90% points. Its count includes its share of the bonds, so a formally empty shell has one too.", "Energies are from the Fermi level, and states are counted down to −12 eV, or −17 for V 3d. A shell may have gaps between its marks, so its centre is a mean and needn't be a level. Weight in a distant band can pull a mark far out, and the centre too.", "Densities of states are of both spins, and are converged to about 5%, except beside narrow peaks and in dips. Those at the Fermi level are averaged over about 0.1 eV, so beside a steep edge they take in its tail.", "The rest of the states lies in shells that aren't named, such as most elements' outer s, or in no orbital, as between the atoms. Most metals' empty p shells aren't projected on, so their neighbours' counts and shares take in part of that weight."], "structure": {"cell": {"a": 3.49, "c": 7.131}, "sites": [["V", "2a", 0, 0, 0], ["Ni", "2b", 0, 0, 0.5], ["Ni", "4d", 0, 0.5, 0.25]], "relaxed_in": "r²SCAN", "starting_structure": "a measured one from the Crystallography Open Database"}, "values": {"filled_shells": {"V 3d": {"electrons_per_atom": 3.9, "centre_eV": -2.68, "lower_mark_eV": -4.8, "upper_mark_eV": -0.7}, "Ni 3d": {"electrons_per_atom": 8.8, "centre_eV": -2.31, "lower_mark_eV": -4.1, "upper_mark_eV": -0.8}}, "states_at_the_fermi_level_per_eV_per_atom": 0.55, "mean_states_per_eV_per_atom_in_ranges_from_the_fermi_level": {"−1.5 to 0 eV": 1.51, "−0.3 to 0 eV": 0.66, "0 to 0.3 eV": 0.65, "0 to 1.5 eV": 1.17}, "shares_at_the_fermi_level_percent": {"Ni 3d": 48, "V 3d": 41, "the rest": 11}, "states_at_the_fermi_level_per_eV_per_atom_of_its_element": {"V 3d": 0.91, "Ni 3d": 0.35}}, "ground_state": {"method": "r²SCAN", "program": "our DFT code", "energy_above_hull_meV_per_atom": 0, "magnetic_order": "none"}, "notes_on_the_results": {"notes": ["Within 1.5 eV of the Fermi level the density of states, per eV and atom and averaged over about 0.1 eV, is highest (2.59) at −1.40 eV. Within 1.5 eV of the Fermi level it is lowest (0.55) at −0.05 eV."]}, "run_times": {"this_property": ["Our DFT code, r²SCAN single point with density of states (4 atoms, 11×11×11 k-mesh, 21×21×21 k-mesh for the density of states): 27 s on 4 vCPUs (AMD EPYC)."]}}